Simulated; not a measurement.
{"formula": "B6As", "space_group": "R-3m", "property": "point defect", "of": {"defect": "Te on As's site"}, "method": {"name": "HSE06 supercell at one k-point, with the atoms held where r²SCAN left them after a search in PBEsol, and corrected for its size", "program": "VASP 6.6.1, with our DFT code for the band gap and the permittivities, our DFT code for the step to the valence-band top, and pydefect 0.10.1 for the correction", "known_error": "Twenty donors' levels were 0.13 eV from measured ones on average, but the eight deeper than 0.1 eV were 0.3 off and the worst 1.2. Any check of this hybrid's levels against measurement, here or in the notes, used r²SCAN's step from the supercell's highest filled level to the valence-band top. None was repeated with the hybrid's own step, which is used here. That step is calculated in our DFT code, and is taken to be the same in VASP."}, "notes": ["Charges from +1 to −1 were calculated, in a supercell of 112 atoms whose images lie 10.6 Å apart. There, at one mean-value k-point, away from Γ, VASP relaxed nine defect structures with PBEsol, and then, with r²SCAN, the best at each charge that the defect held. A relaxation stops, often at its first step in the second functional, once it is predicted to gain under 4 meV more in the first or 8 meV in the second, and that gain is counted. One that runs out of steps may have up to 50 meV left. The size correction (after Kumagai and Oba) uses a static permittivity of 7.5 to 8.2 by axis.", "Only the nearest neighbours are listed, so longer bonds may be left out.", "The remaining notes are on the crystal's structure and ground state.", "The gap in r²SCAN is typically 20 to 30% too narrow, by our tests."], "caution": "Some of these results are doubtful; see the notes after them.", "values": {"host_band_gap_eV": 3.4, "stable_charges": [1, 0], "further_charges_may_be_stable": true, "transition_levels": [{"charges": "+1/0", "above_valence_band_eV": 2.82, "below_conduction_band_eV": 0.59}]}, "structure": {"cell": {"a": 6.132, "c": 11.896}, "sites": [["B", "18h", 0.1033, 0.8967, 0.3816], ["B", "18h", 0.1503, 0.8497, 0.5279], ["As", "6c", 0, 0, 0.1004]], "relaxed_in": "r²SCAN", "starting_structure": "a calculated one from the Materials Project"}, "ground_state": {"method": "r²SCAN", "program": "our DFT code", "energy_above_hull_meV_per_atom": 0, "magnetic_order": "none"}, "notes_on_the_results": {"notes": ["VASP then ran HSE06 on three of the defect's structures and on the perfect cell, with the atoms held. Those are the states that were stable in r²SCAN or might become so, and the hybrid hasn't tested any other charge. The valence-band top is the perfect cell's highest level, moved by HSE06's own step from its k-point to the true top, and the gap of 3.4 eV is HSE06's by our DFT code. The step from the perfect cell's highest filled level to the valence-band top is 0.37 eV, by two HSE06 runs in our DFT code on r²SCAN's structures: the perfect supercell at its one k-point, and the crystal's own cell on a k-mesh. Having only one k-point shifts that level, usually downwards through the exact exchange, and counting the step from it cancels that error.", "As the Fermi level rises through the gap, the defect's charge goes from +1 to 0. (+1/0) lies 2.82 eV above the valence-band top and 0.59 eV below the conduction-band bottom. No negative state was found to be stable in the gap (though the crossing (0/−1) lies only 0.01 eV inside the conduction band).", "Counting from the valence-band top, the study from r²SCAN's energies, in the same gap, has (+1/0) at 2.80 eV.", "At a charge of +1, it has 3 B at 2.11 Å and 1 As at 2.53 Å, where As had 3 B at 2.00 Å and 1 As at 2.39 Å. At a charge of 0, with one unpaired electron and 66% of the atoms' spin on one As and one Te, it has 3 B at 2.10 Å, where As had 3 B at 2.00 Å and 1 As at 2.39 Å (of which 1 As is now 2.74 Å away).", "At a charge of −1 the extra electrons spread widely from each of the search's usual starting structures that settled in PBEsol, whose conduction band lies too low. So four distorted starting structures were relaxed again at a k-point where that band lies 0.26 eV higher. None gave a settled structure with those electrons localised in the gap. A DX centre isn't ruled out.", "HSE06 often makes so wide a gap too narrow, by a few tenths of an eV or, in the widest, by over 2 eV, so levels may lie further from one edge or both than is given, and one just inside the true gap may be missed."]}, "run_times": {"this_property": ["Our DFT code, r²SCAN single point (14 atoms, 80 k-points): 4 s on 4 vCPUs (AMD EPYC 9R14).", "Our DFT code, HSE06 single point with band energies (14 atoms, 80 k-points, bands at 5 k-points): 41 s on 16 vCPUs (AMD EPYC).", "Our DFT code, r²SCAN single point with band energies (14 atoms, 175 k-points, bands at 4 k-points): 8 s on 4 vCPUs (AMD EPYC).", "Our DFT code, r²SCAN DFPT Γ-point phonons, permittivity and Born charges with their ground state (14 atoms, 5×5×5 k-mesh, further k-points of its own for the field's response): 18 s on 16 vCPUs (AMD EPYC).", "pydefect, finite-size charge corrections, 10 runs: 2 to 3 s each on 4 vCPUs, summing to 24 s.", "Our DFT code, HSE06 single point of the perfect supercell for the step to the valence-band top (112 atoms, 1 k-point): 41 s on 16 vCPUs (Intel Xeon).", "Our DFT code, HSE06 single point with band edges for the step to the valence-band top (14 atoms, 125 k-points): 31 s on 16 vCPUs (Intel Xeon).", "Its runs, timed or not, include those on the perfect crystal, and the semilocal search for the defect's structures."]}}